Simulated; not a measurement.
{"formula": "Fe3NiAs4", "space_group": "Pm", "property": "electric field gradients and quadrupole couplings", "method": {"name": "r²SCAN", "program": "our DFT code", "known_error": "In our tests on 74 crystals, none a known magnet or with a U, 83 quadrupole couplings lay typically 10% from the measured ones, but small ones can be far off, and in four salts with nearly degenerate d orbitals Fe's Mössbauer splittings were mostly 1.6 to 3 times too large."}, "notes": ["The gradients are for atoms at rest. Vzz is the tensor's principal value of largest size. A coupling is the size of eQVzz/h, for the isotope's tabulated quadrupole moment Q (Stone, IAEA, INDC(NDS)-0833, 2021). A site's number counts its element's sites in the structure's order.", "The gradient at Ni is less sure than the known error says. In our repeats of gradients over 0.3 × 10²¹ V/m² that passed our other checks, our DFT code's and VASP's sizes differed by over a quarter at 17 of 48 sites of Ni and 12 of 44 of Ir, against 4% of all others.", "The gradients are those of the magnetic state, whose order, uneven filling of the orbitals or slight distortion can give a site a gradient or an asymmetry that the structure's symmetry forbids. Where it makes a site's atoms differ, the largest is given. An NQR line leaves out the hyperfine field of that order, which would split it.", "The remaining notes are on the crystal's structure and ground state.", "r²SCAN puts the magnetic metals Cr, Fe and Co too low in energy beside many of their compounds, so one that has been made can seem unstable, most of all where that element is among its competing phases.", "r²SCAN can give a metal moments that are too large, or that the real one lacks, and can choose the wrong order."], "caution": "Some of these results are doubtful; see the notes after them.", "structure": {"cell": {"a": 5.462, "b": 3.387, "c": 6.072, "beta": 89.84}, "sites": [["Fe", "1a", 0, 0, 0], ["Fe", "1a", 0.4963, 0, 0.0974], ["Fe", "1b", 0.4909, 0.5, 0.5041], ["Ni", "1b", -0.0087, 0.5, 0.5877], ["As", "1a", 0.1989, 0, 0.3749], ["As", "1a", 0.7019, 0, 0.7189], ["As", "1b", 0.2891, 0.5, 0.8703], ["As", "1b", 0.7864, 0.5, 0.2187]], "relaxed_in": "r²SCAN", "starting_structure": "a calculated one from the Materials Project"}, "values": {"sites": {"Fe1": {"Vzz_1e21_V_per_m2": -2.42, "asymmetry": 0.73}, "Fe2": {"Vzz_1e21_V_per_m2": 2.67, "asymmetry": 0.93}, "Fe3": {"Vzz_1e21_V_per_m2": -2.99, "asymmetry": 0.47}, "Ni": {"Vzz_1e21_V_per_m2": 1.24, "asymmetry": 0.77, "isotope": "61Ni", "quadrupole_coupling_size_MHz": 4.86, "highest_NQR_line_MHz": 2.66}, "As1": {"Vzz_1e21_V_per_m2": -6.62, "asymmetry": 0.14, "Vzz_axis": "towards a neighbouring Fe", "isotope": "75As", "quadrupole_coupling_size_MHz": 49.8, "highest_NQR_line_MHz": 25.0}, "As2": {"Vzz_1e21_V_per_m2": -11.5, "asymmetry": 0.46, "Vzz_axis": "towards a neighbouring Fe", "isotope": "75As", "quadrupole_coupling_size_MHz": 86.1, "highest_NQR_line_MHz": 44.6}, "As3": {"Vzz_1e21_V_per_m2": -3.79, "asymmetry": 0.94, "Vzz_axis": "at 19° to its shortest bond (to Ni)", "isotope": "75As", "quadrupole_coupling_size_MHz": 28.5, "highest_NQR_line_MHz": 16.2}, "As4": {"Vzz_1e21_V_per_m2": -7.95, "asymmetry": 0.94, "Vzz_axis": "towards a neighbouring Fe", "isotope": "75As", "quadrupole_coupling_size_MHz": 59.8, "highest_NQR_line_MHz": 34.0}}}, "ground_state": {"method": "r²SCAN", "program": "our DFT code", "energy_above_hull_meV_per_atom": 32, "magnetic_order": "ferrimagnetic"}, "notes_on_the_results": {"notes": ["By Löwdin's projections, As1's p orbital along the axis of Vzz holds 1.29 electrons, and the two across it 1.20 each on average; As2's p orbital along the axis of Vzz holds 1.32 electrons, and the two across it 1.18 each on average; As4's p orbital along the axis of Vzz holds 1.31 electrons, and the two across it 1.21 each on average. These counts move charge from anions to cations, so they compare only between sites with like neighbours, and to about 0.03 electron. In our tests an imbalance of under 0.2 electron followed the gradient poorly.", "At Fe1, Fe2, Fe3 and Ni, a coarser mesh of k-points may change the gradient by up to a quarter, or by 0.04 × 10²¹ V/m² where it is small.", "Where the asymmetry is near 1, Vzz's sign and axis say little."]}, "run_times": {"this_property": ["Our DFT code, r²SCAN single point with electric field gradients, 2 runs (8 atoms, spin-polarised): 1.8 min (1,664 k-points) and 4.8 min (3,360 k-points) on 16 vCPUs (AMD EPYC).", "Our DFT code, r²SCAN single point (8 atoms, 770 k-points, spin-polarised): 1.9 min on 16 vCPUs (AMD EPYC).", "Together these used 2.3 vCPU-hours."]}}